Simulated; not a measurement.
{"formula": "CsKZrS3", "space_group": "C2/c", "property": "point defect", "of": {"defect": "Al on Zr's site"}, "method": {"name": "HSE06 supercell at one k-point, with the atoms held where r²SCAN+rVV10 left them after a search in PBEsol, and corrected for its size", "program": "VASP 6.6.1, with our DFT code for the band gap and the permittivities, and pydefect 0.10.1 for the correction"}, "notes": ["Charges from +3 to −1 were calculated, in a supercell of 48 atoms whose images lie 11.3 Å apart. There, at one mean-value k-point, away from Γ, VASP relaxed 19 defect structures with PBEsol, and then, with r²SCAN+rVV10, the best at each charge that the defect held. A relaxation stops, often at its first step in the second functional, once it is predicted to gain under 4 meV more in the first or 8 meV in the second, and that gain is counted. One that runs out of steps may have up to 50 meV left. The size correction (after Kumagai and Oba) uses a static permittivity of 7.5 to 14.9 by axis.", "This Al has no valence electron left to give once the defect's charge is −1, so at +1 and +3 the further holes are on the host's atoms. Only the nearest neighbours are listed, so longer bonds may be left out.", "The remaining notes are on the crystal's structure and ground state.", "The gap in r²SCAN+rVV10 is typically 20 to 30% too narrow, by our tests."], "caution": "Some of these results are doubtful; see the notes after them.", "values": {"host_band_gap_eV": 3.0, "stable_charges": [3, 1, -1], "transition_levels": [{"charges": "+3/+1", "above_valence_band_eV": 0.33, "below_conduction_band_eV": 2.67}, {"charges": "+1/-1", "above_valence_band_eV": 1.43, "below_conduction_band_eV": 1.57}]}, "structure": {"cell": {"a": 7.427, "b": 14.812, "c": 6.937, "beta": 102.75}, "sites": [["Cs", "4e", 0, 0.2561, 0.25], ["K", "4e", 0, 0.5879, 0.25], ["Zr", "4e", 0, 0.9522, 0.25], ["S", "4e", 0, 0.792, 0.25], ["S", "8f", 0.2179, 0.0408, 0.5029]], "relaxed_in": "r²SCAN+rVV10", "starting_structure": "a calculated one from the Alexandria database"}, "ground_state": {"method": "r²SCAN+rVV10", "program": "our DFT code", "energy_above_hull_meV_per_atom": 22, "magnetic_order": "none"}, "notes_on_the_results": {"notes": ["VASP then ran HSE06 on five of the defect's structures and on the perfect cell, with the atoms held. Those are the states that were stable in r²SCAN or might become so, and the hybrid hasn't tested any other charge. The valence-band top is the perfect cell's highest level, moved by r²SCAN's step from its k-point to the true top, and the gap of 3.0 eV is HSE06's by our DFT code.", "As the Fermi level rises through the gap, the defect's charge goes from +3 to +1, then −1. (+3/+1) lies 0.33 eV above the valence-band top and 2.67 eV below the conduction-band bottom. It takes more than one electron at once (negative U), and there the charge +2 lies 0.22 eV higher. (+1/−1) lies 1.43 eV above the valence-band top and 1.57 eV below the conduction-band bottom. It takes more than one electron at once (negative U), and there the charge 0 lies 0.33 eV higher.", "Counting from the valence-band top, the study from r²SCAN+rVV10's energies, in the same gap, has (+3/+1) at 0.21 eV; (+1/−1) at 1.28 eV.", "At a charge of −1, it has 4 S at 2.20 to 2.38 Å, where Zr had 5 S at 2.37 to 2.61 Å (of which 1 S is now 3.19 Å away), and lies 0.4 Å off the site. At a charge of +1, it has 4 S at 2.23 to 2.27 Å, where Zr had 5 S at 2.37 to 2.61 Å (of which 1 S is now 3.20 Å away), and lies 0.5 Å off the site, and one S atom has moved 1.3 Å off its site, and two S have formed a bond of 2.11 Å. At a charge of +3, it has 4 S at 2.17 to 2.38 Å, where Zr had 5 S at 2.37 to 2.61 Å (of which 1 S is now 3.38 Å away), and lies 0.6 Å off the site, and one S atom has moved 1.9 Å off its site, and two S have formed a bond of 2.11 Å.", "In the study in r²SCAN, the last hole at a charge of +3 is bound hardly more deeply, if at all, than one that traps itself in the perfect crystal, which gains 0.39 eV with its self-interaction avoided. So it may belong or pass to the host, and that charge may not be stable. HSE06 often makes so wide a gap too narrow, by a few tenths of an eV or, in the widest, by over 2 eV, so levels may lie further from one edge or both than is given, and one just inside the true gap may be missed."], "on_the_method": {"known_error": "Only two deep acceptors' levels were checked, which were 0.06 and 0.13 eV deeper than measured."}}, "run_times": {"this_property": ["Our DFT code, r²SCAN single point, 2 runs (12 atoms): 10 s (24 k-points) and 27 s (120 k-points) on 4 vCPUs (Intel Xeon).", "Our DFT code, r²SCAN single point with band energies (12 atoms, 24 k-points, bands at 82 k-points): 7 s on 16 vCPUs (AMD EPYC).", "Our DFT code, r²SCAN single point with band energies, 2 runs (12 atoms): 17 s (60 k-points, bands at 4 k-points) and 24 s (24 k-points, bands at 40 k-points) on 4 vCPUs (Intel Xeon).", "Our DFT code, HSE06 single point with band energies (12 atoms, 24 k-points, bands at 2 k-points): 57 s on 16 vCPUs (AMD EPYC).", "Our DFT code, r²SCAN DFPT Γ-point phonons, permittivity and Born charges with their ground state (12 atoms, 45 k-points, further k-points of its own for the field's response): 44 s on 16 vCPUs (AMD EPYC).", "pydefect, finite-size charge corrections, 23 runs: 1 to 4 s each on 4 vCPUs (AMD EPYC), summing to 50 s.", "Its runs, timed or not, include those on the perfect crystal, and the semilocal search for the defect's structures."]}}